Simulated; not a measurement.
{"formula": "La4BiAs3", "space_group": "Pmmm", "property": "orbital make-up of the electronic states", "method": {"name": "r²SCAN+rVV10, with Löwdin's projections of the states", "program": "our DFT code", "known_error": "In our tests on 61 crystals, our DFT code and VASP agreed within 0.05 eV on a centre and 1 point on a share nine times in ten, but another choice of orbitals often changes a share by 10 to 60% of itself, and typically moves a centre by 0.1 eV, or by 0.3 for an early metal's d and 0.7 for a metal's p."}, "notes": ["Our DFT code projects the states on free atoms' orbitals, made orthogonal by Löwdin's method, and our own script averages over energy, so counts and shares are approximate.", "A shell's centre is the mean energy of the middle 80% of its filled states, over all its element's atoms, and its marks are the means around their 10% and 90% points. Its count includes its share of the bonds, so a formally empty shell has one too.", "Energies are from the Fermi level, and states are counted down to −12 eV, or −17 for La 5d, Bi 6s, Bi 6p, As 4s and As 4p. A shell may have gaps between its marks, so its centre is a mean and needn't be a level. Weight in a distant band can pull a mark far out, and the centre too.", "Densities of states are of both spins, and are converged to about 5%, except beside narrow peaks and in dips. Those at the Fermi level are averaged over about 0.1 eV, so beside a steep edge they take in its tail.", "The rest of the states lies in shells that aren't named, such as most elements' outer s, or in no orbital, as between the atoms. Most metals' empty p shells aren't projected on, so their neighbours' counts and shares take in part of that weight.", "The d shell of La is wide enough to take in part of the neighbours' states, so its weight in the filled states and at the Fermi level can be too high.", "The f shell of La is empty in the free atom, so its count is mixed in from other states, and its weight in the filled states and at the Fermi level depends much on the projection.", "These states are calculated without spin–orbit coupling, which would split Bi 6p."], "caution": "The crystal's structure or ground state is in some doubt; see the notes after the results.", "structure": {"cell": {"a": 4.431, "b": 6.308, "c": 8.914}, "sites": [["La", "1a", 0, 0, 0], ["La", "1c", 0, 0, 0.5], ["La", "2t", 0.5, 0.5, 0.2651], ["Bi", "1e", 0, 0.5, 0], ["As", "1g", 0, 0.5, 0.5], ["As", "2s", 0.5, 0, 0.2529]], "relaxed_in": "r²SCAN+rVV10", "starting_structure": "a calculated one from the Alexandria database"}, "values": {"filled_shells": {"La 5d": {"electrons_per_atom": 1.9, "centre_eV": null, "lower_mark_eV": null, "upper_mark_eV": -0.9}, "La 4f": {"electrons_per_atom": 0.2, "centre_eV": -1.19, "lower_mark_eV": -4.0, "upper_mark_eV": -0.4}, "Bi 6s": {"electrons_per_atom": 1.5, "centre_eV": -10.05, "lower_mark_eV": -10.4, "upper_mark_eV": -9.6}, "Bi 6p": {"electrons_per_atom": 3.7, "centre_eV": -1.52, "lower_mark_eV": -3.2, "upper_mark_eV": -0.6}, "As 4s": {"electrons_per_atom": 1.6, "centre_eV": -9.64, "lower_mark_eV": -10.0, "upper_mark_eV": -9.4}, "As 4p": {"electrons_per_atom": 3.9, "centre_eV": -1.69, "lower_mark_eV": -2.7, "upper_mark_eV": -0.9}}, "states_at_the_fermi_level_per_eV_per_atom": 0.045, "mean_states_per_eV_per_atom_in_ranges_from_the_fermi_level": {"−1.5 to 0 eV": 0.84, "−0.3 to 0 eV": 0.088, "0 to 0.3 eV": 0.046, "0 to 1.5 eV": 0.26}, "shares_at_the_fermi_level_percent": {"La 5d": 36, "As 4p": 28, "Bi 6p": 22, "La 4f": 12, "the rest": 2}, "states_at_the_fermi_level_per_eV_per_atom_of_its_element": {"La 5d": 0.032, "La 4f": 0.011, "Bi 6s": 0.0, "Bi 6p": 0.077, "As 4s": 0.0, "As 4p": 0.033}}, "ground_state": {"method": "r²SCAN+rVV10", "program": "our DFT code", "energy_above_hull_meV_per_atom": 37, "magnetic_order": "none"}, "notes_on_the_results": {"notes": ["Part of La 5d lies far down, among the s bands, which pull its lower mark down to −8.1 eV, and can pull its centre too, which comes out at −2.15 eV, so neither is given as a value.", "Within 1.5 eV of the Fermi level the density of states, per eV and atom and averaged over about 0.1 eV, is highest (2.43) at the lower end of that range. Within 1.5 eV of the Fermi level it is lowest (0.025) at +0.05 eV.", "The remaining notes are on the crystal's structure and ground state.", "The ground state's bands, in r²SCAN+rVV10, touch or overlap only slightly, and that functional can close a real gap.", "Spin–orbit coupling takes the ground state's density of states at the Fermi level from 0.04 to 0.07 per eV per atom."]}, "run_times": {"this_property": ["Our DFT code, r²SCAN+rVV10 single point with density of states (8 atoms, 192 k-points, 1,320-point k-mesh for the density of states): 36 s on 16 vCPUs (AMD EPYC)."]}}